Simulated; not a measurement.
{"formula": "TaP4S6Cl5", "space_group": "P-1", "property": "effective masses", "method": {"name": "r²SCAN+rVV10 without spin–orbit coupling or phonons, as the bare bands' conductivity masses, averaged over each edge's carriers at 300 K", "program": "The DFT code and BoltzTraP2 26.3.1"}, "notes": ["A carrier's mass is the harmonic mean over directions.", "The distance to the next band is the least at one k-point, among the states within 0.1 eV of the edge.", "Spin–orbit coupling on its heavy atoms can change the masses markedly.", "Coordinates of k are in the reciprocal axes of the conventional cell.", "The remaining notes are on the crystal's structure and ground state.", "In a crystal of molecules, the gap in r²SCAN+rVV10 was typically 35 to 45% narrower than by G₀W₀ in our tests."], "values": {"electron_mass_mₑ": 6.9, "electron_masses_by_direction_mₑ": {"at 19° from [110]": 4.0, "at 20° from [1−10]": 8.2, "at 19° from [10−1]": 16}, "electron_density_of_states_mass_mₑ": 6.3, "effective_density_of_conduction_states_at_300_K_per_cm3": 4e+20, "conduction_bottom_at": "zone-boundary point k = (0.5, 0, −0.5)", "distance_to_the_next_conduction_band_eV": 0.01, "hole_mass_mₑ": 8.0, "hole_masses_by_direction_mₑ": {"at 20° from [1−10]": 5.7, "at 14° from [110]": 7.0, "at 10° from c": 18}, "hole_density_of_states_mass_mₑ": 7.3, "effective_density_of_valence_states_at_300_K_per_cm3": 5e+20, "valence_top_at": "zone-boundary point k = (0, 0, 0.5)", "distance_to_the_next_valence_band_eV": 0.0}, "structure": {"cell": {"a": 6.772, "b": 10.998, "c": 11.258, "alpha": 101.06, "beta": 95.65, "gamma": 103.7}, "sites": [["Ta", "2i", 0.0168, 0.2644, 0.1427], ["P", "2i", 0.2278, 0.1653, 0.5449], ["P", "2i", 0.4462, 0.8031, 0.5097], ["P", "2i", 0.4448, 0.8749, 0.2283], ["P", "2i", 0.4659, 0.5765, 0.2834], ["S", "2i", 0.2258, 0.3523, 0.641], ["S", "2i", 0.2489, 0.0604, 0.6823], ["S", "2i", 0.2944, 0.8868, 0.3842], ["S", "2i", 0.315, 0.6035, 0.4355], ["S", "2i", 0.391, 0.6721, 0.1503], ["S", "2i", 0.4189, 0.3916, 0.2072], ["Cl", "2i", 0.0127, 0.6935, 0.6477], ["Cl", "2i", 0.0593, 0.5432, 0.8651], ["Cl", "2i", 0.0827, 0.2402, 0.9421], ["Cl", "2i", 0.1713, 0.1014, 0.1711], ["Cl", "2i", 0.3127, 0.8625, 0.9095]], "relaxed_in": "r²SCAN+rVV10", "starting_structure": "a calculated one from the Materials Project"}, "ground_state": {"method": "r²SCAN+rVV10", "program": "dft", "energy_above_hull_meV_per_atom": 3, "magnetic_order": "none"}, "notes_on_the_results": {"on_the_method": {"known_error": "We have no test on crystals of molecules or on bands as narrow as its electrons' and holes', whose masses depend strongly on the functional, and whose real carriers often hop as small polarons."}}, "run_times": {"this_property": ["r²SCAN+rVV10 single point with band energies, 6 runs (32 atoms, 12 k-points): from 5 s (bands at 1 k-point) to 2.9 min (bands at 320 k-points) on 16 vCPUs, summing to 7.0 min.", "BoltzTraP2, band interpolation and Boltzmann transport (32 atoms, 12 bands, 292 irreducible k-points): 4 s on 4 vCPUs (Intel Xeon).", "Together these used 1.9 vCPU-hours."]}}